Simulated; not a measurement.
{"formula": "RbZn4(BO3)3", "space_group": "P2/c", "property": "surface energy and band edges", "of": {"face": "(1 0 -1)", "termination": "Zn2O, with O at 0.18 Å beneath it as cut"}, "method": {"name": "r²SCAN on a slab", "program": "dft"}, "notes": ["The cut breaks 8.5 Rb–O (3.36 to 3.72 Å) and 5.6 Zn–O (1.90 to 1.93 Å) bonds per nm², for the two new faces together.", "The slab is bare and stoichiometric. A learned potential (PET-OMat) chose its cut and starting positions, from which r²SCAN relaxed it.", "The remaining notes are on the crystal's structure and ground state.", "The gap in r²SCAN is typically 20 to 30% too narrow, by our tests."], "caution": "Some of these results are doubtful; see the notes after them.", "structure": {"cell": {"a": 6.854, "b": 5, "c": 12.696, "beta": 92.46}, "sites": [["Rb", "2e", 0, 0.2289, 0.25], ["Zn", "4g", 0.209, 0.3348, 0.5609], ["Zn", "4g", 0.487, 0.1494, 0.1246], ["B", "2f", 0.5, 0.6538, 0.25], ["B", "4g", 0.1897, 0.1531, 0.9535], ["O", "2f", 0.5, 0.3773, 0.25], ["O", "4g", 0.0436, 0.2525, 0.8914], ["O", "4g", 0.2628, 0.1057, 0.4381], ["O", "4g", 0.2737, 0.2956, 0.0378], ["O", "4g", 0.4065, 0.2087, 0.669]], "relaxed_in": "r²SCAN", "starting_structure": "a measured one from the Crystallography Open Database", "slab": {"atoms": 68, "thickness_A": 12.3, "surface_cell": {"a": 5.0, "b": 14.17, "gamma": 90.0}}}, "values": {"surface_energy_J_per_m2": null, "ionisation_energy_eV": null, "electron_affinity_eV": null}, "ground_state": {"method": "r²SCAN", "program": "dft", "energy_above_hull_meV_per_atom": 4, "magnetic_order": "none"}, "notes_on_the_results": {"notes": ["More than 3.5 Å below the face, neighbouring atoms move 0.5 Å against each other as the slab relaxes, so it may no longer be a piece of this crystal. So its figures are unreliable, and none is given as a value."], "on_the_method": {"known_error": "None applies, since it gives no value."}}, "run_times": {"this_property": ["The learned potential PET-OMat, first guess at the structure, which DFT may not use (34 atoms): 16 s on 4 vCPUs (AMD EPYC).", "The learned potential PET-OMat, screening and relaxations of candidate slabs, 4 runs: from 2.8 min (at most 128 atoms, 1 face) to 14 min (at most 128 atoms, 12 faces) on 16 vCPUs, summing to 27 min.", "r²SCAN relaxation in a fixed cell, 5 runs (cell with vacuum): from 40 s (68 atoms, 6 k-points, 7 steps) to 77 s (136 atoms, 6 k-points, 6 steps) on 16 vCPUs (AMD EPYC), summing to 4.8 min.", "r²SCAN single point, 12 runs: from 8 s (34 atoms, 40 k-points) to 10 min (136 atoms, 48 k-points, cell with vacuum) on 16 vCPUs (AMD EPYC), summing to 18 min.", "r²SCAN single point (34 atoms, 32 k-points): 41 s on 4 vCPUs (Intel Xeon).", "r²SCAN single point with band energies, 2 runs (cell with vacuum): 90 s (102 atoms, 8 k-points, bands at 22 k-points) and 2.1 min (136 atoms, 6 k-points, bands at 14 k-points) on 16 vCPUs (AMD EPYC).", "r²SCAN single point with band energies, 2 runs (34 atoms, 18 k-points, bands at 1 k-point): 19 to 25 s each on 4 vCPUs (Intel Xeon).", "HSE06 single point with band energies (34 atoms, 18 k-points, bands at 1 k-point): 19 s on 16 vCPUs (AMD EPYC).", "HSE06 single point, 2 runs (68 atoms, cell with vacuum): 44 s (3 k-points) and 57 s (4 k-points) on 16 vCPUs (AMD EPYC).", "Together these used 15 vCPU-hours.", "These runs were for 4 cuts of its faces together."]}}